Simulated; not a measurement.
{"formula": "C12H19Ga", "space_group": "P-1", "property": "Bader charges", "method": {"name": "r²SCAN+rVV10, with Bader's analysis of the density", "program": "our DFT code", "known_error": "In our tests on over 100 crystals, our DFT code's and VASP's mean charges of an element differed by 0.01 e in the median, and by about 0.3 e at most, in perchlorates, where our DFT code's match a calculation with all the electrons."}, "notes": ["Sites are numbered by element in the order of the structure's list, and are given only where an element's atoms differ by 0.05 e or more.", "A Bader charge is not an oxidation state: in a salt it's usually smaller, and in an alloy it also counts how the atoms share the space.", "Our own script averages the atoms' charges, and gives any maximum of the density on a bond between two like atoms of a non-metal or metalloid to those atoms.", "The remaining notes are on the crystal's structure and ground state.", "In a crystal of molecules, the gap in r²SCAN+rVV10 was typically 35 to 45% narrower than by G₀W₀ in our tests."], "values": {"mean_charges_e": {"Ga": 1.31, "C": -0.13, "H": 0.01}, "charges_of_unlike_sites_e": {"C1": -0.07, "C2": -0.34, "C3": -0.09, "C4": -0.45, "C5": -0.02, "C6": -0.02, "C7": -0.1, "C8": -0.02, "C9": 0.1, "C10": -0.07, "C11": -0.45, "C12": -0.02, "H1": 0.01, "H2": 0.0, "H3": 0.03, "H4": 0.0, "H5": 0.02, "H6": 0.01, "H7": 0.0, "H8": 0.05, "H9": 0.0, "H10": 0.03, "H11": 0.0, "H12": 0.0, "H13": 0.03, "H14": -0.01, "H15": 0.0, "H16": 0.05, "H17": 0.01, "H18": 0.0, "H19": 0.0}, "mean_basin_volumes_Å3": {"Ga": 13.3, "C": 10.4, "H": 7.0}}, "structure": {"cell": {"a": 6.508, "b": 6.883, "c": 12.491, "alpha": 87.48, "beta": 89.37, "gamma": 82.44}, "sites": [["Ga", "2i", 0.0819, 0.2541, 0.3933], ["C", "2i", 0.0015, 0.8619, 0.2719], ["C", "2i", 0.0299, 0.747, 0.4593], ["C", "2i", 0.0781, 0.143, 0.6243], ["C", "2i", 0.1125, 0.6465, 0.7209], ["C", "2i", 0.1423, 0.6441, 0.0637], ["C", "2i", 0.1936, 0.7577, 0.246], ["C", "2i", 0.2206, 0.6413, 0.4325], ["C", "2i", 0.252, 0.9754, 0.0844], ["C", "2i", 0.2732, 0.7633, 0.1307], ["C", "2i", 0.3015, 0.6461, 0.3285], ["C", "2i", 0.3742, 0.1471, 0.377], ["C", "2i", 0.5005, 0.6751, 0.1218], ["H", "2i", 0.0226, 0.3008, 0.9312], ["H", "2i", 0.0495, 0.6808, 0.8001], ["H", "2i", 0.0892, 0.0516, 0.79], ["H", "2i", 0.092, 0.046, 0.0849], ["H", "2i", 0.149, 0.4873, 0.7183], ["H", "2i", 0.1623, 0.4903, 0.092], ["H", "2i", 0.1898, 0.6505, 0.9795], ["H", "2i", 0.2289, 0.0602, 0.6087], ["H", "2i", 0.2566, 0.7105, 0.7099], ["H", "2i", 0.3114, 0.5542, 0.4946], ["H", "2i", 0.3062, 0.9766, 0.0012], ["H", "2i", 0.3451, 0.0642, 0.1296], ["H", "2i", 0.3929, -0.011, 0.395], ["H", "2i", 0.4303, 0.1721, 0.2955], ["H", "2i", 0.3998, 0.2489, 0.8291], ["H", "2i", 0.4513, 0.5629, 0.3128], ["H", "2i", 0.4714, 0.212, 0.4326], ["H", "2i", 0.4481, 0.3125, 0.9614], ["H", "2i", 0.4753, 0.4803, 0.8533]], "relaxed_in": "r²SCAN+rVV10", "starting_structure": "a measured one from the Crystallography Open Database"}, "ground_state": {"method": "r²SCAN+rVV10", "program": "our DFT code", "energy_above_hull_meV_per_atom": 102, "magnetic_order": "none"}, "notes_on_the_results": {"notes": ["The basins leave out 2% of the cell, where the density is under 0.001 electrons per bohr³.", "The remaining notes are on the crystal's structure and ground state.", "Its volume ends 6% smaller than in the measured structure from which it began. The calculation leaves out thermal and zero-point expansion."]}, "run_times": {"this_property": ["Our DFT code, r²SCAN+rVV10 single point with Bader charges (64 atoms, 80 k-points): 38 s on 16 vCPUs (AMD EPYC)."]}}